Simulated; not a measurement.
{"formula": "Li2BeSiTe4", "space_group": "I-4", "property": "lattice thermal conductivity", "of": {"temperature_K": 300}, "method": {"name": "the phonons' Boltzmann equation with three-phonon, four-phonon and isotope scattering, and wave-like tunnelling between branches, on forces from r²SCAN+rVV10", "program": "The DFT code, phono3py 4.13 and FourPhonon 1.3, with our own scripts for the force constants", "known_error": "In our test of r²SCAN near 300 K on 44 crystals that are bonded in three dimensions, it lay typically 13% above single crystals' measured values and 50% above polycrystals', and one in ten was off by a factor of 2."}, "notes": ["The crystal is taken as perfectly ordered, and any mixing of its elements on one kind of site, as in a solid solution, would usually lower the conductivity, and greatly if their masses differ widely.", "The conductivity is a mean over directions, for the perfect lattice as it is at 0 K, whether or not that survives to this temperature.", "The force constants were fitted to the forces in 178 randomly displaced supercells, with Born charges found by perturbation theory with r²SCAN.", "The strongest bonds set the cubic forces' share, which says little of a loosely held atom.", "The carriers' medians are weighted by the heat that each mode carries, and that of the free path needn't be the product of the other two. These medians follow whichever modes still carry the heat, so more scattering can raise them.", "Branches are counted from the lowest at each wavevector.", "The phonons' mesh has 1,210 wavevectors, and a listed mode's share of the heat is that of all its equivalent wavevectors together. The modes nearest Γ also stand for the longer waves that the mesh misses, so their shares, and those of the lowest frequencies, depend on the mesh.", "Tunnelling between branches is in the conductivity, and is left out of the shares of the heat and of the medians.", "The grains' walls are taken to scatter every phonon. The values by axis within one grain include tunnelling.", "Wavevectors q are in the reciprocal axes of the conventional cell.", "The values leave out spin–orbit coupling.", "The remaining notes are on the crystal's structure and ground state.", "The gap in r²SCAN+rVV10 is typically 20 to 30% too narrow, by our tests.", "With spin–orbit coupling a gap in r²SCAN+rVV10 is usually too narrow, so it needn't be nearer the real one than the gap without."], "structure": {"cell": {"a": 6.278, "c": 10.99}, "sites": [["Li", "2a", 0, 0, 0], ["Li", "2c", 0, 0.5, 0.25], ["Be", "2b", 0, 0, 0.5], ["Si", "2d", 0, 0.5, 0.75], ["Te", "8g", 0.2149, 0.2483, 0.6195]], "relaxed_in": "r²SCAN+rVV10", "starting_structure": "a calculated one from the Alexandria database"}, "values": {"conductivity_W_per_m_K": 6.0, "conductivity_by_axis_W_per_m_K": {"a": 5.5, "b": 5.5, "c": 7.0}, "isotopically_pure_conductivity_W_per_m_K": 6.2, "conductivity_in_100_nm_grains_W_per_m_K": 3.2, "conductivity_by_axis_within_one_100_nm_grain_W_per_m_K": {"a": 3.1, "b": 3.1, "c": 3.6}, "frequency_below_which_heat_is_carried_in_100_nm_grains_cm-1": {"50%": 45, "90%": 93}, "percent_of_heat_by_the_lowest_three_branches_in_100_nm_grains": 57, "lattice_thermal_diffusivity_mm2_per_s": 4.4, "isochoric_heat_capacity_MJ_per_m3_K": 1.36, "heat_carriers": {"median_free_path_nm": 83, "median_speed_km_per_s": 1.7, "median_lifetime_ps": 42, "percent_of_heat_capacity_that_carries_half_the_heat": 1.4}, "frequency_below_which_heat_is_carried_cm-1": {"50%": 33, "90%": 85}, "percent_of_heat_by_frequency_cm-1": {"0 to 10": 2, "10 to 20": 23, "20 to 30": 19, "30 to 40": 18, "40 to 50": 10, "50 to 60": 5, "60 to 70": 6, "70 to 80": 5, "80 to 90": 6, "90 to 100": 4, "over 100": 4}, "percent_of_heat_by_branch": {"1": 28, "2": 28, "3": 17, "4": 4, "5": 5, "6": 4, "7 to 24": 14}, "modes_that_carry_the_most_heat": [{"branch": 3, "at": "q = (1/11, 0, 1/5)", "equivalent_wavevectors": 8, "frequency_cm-1": 29, "speed_km_per_s": 3.6, "lifetime_ps": 80, "percent_of_heat": 3.7}, {"branch": 2, "at": "q = (1/11, 0, 0)", "equivalent_wavevectors": 4, "frequency_cm-1": 11, "speed_km_per_s": 2.3, "lifetime_ps": 330, "percent_of_heat": 3.1}, {"branch": 2, "at": "q = (1/11, 0, 1/5)", "equivalent_wavevectors": 8, "frequency_cm-1": 17, "speed_km_per_s": 2.2, "lifetime_ps": 140, "percent_of_heat": 2.3}, {"branch": 3, "at": "q = (1/11, 0, 0)", "equivalent_wavevectors": 4, "frequency_cm-1": 17, "speed_km_per_s": 3.4, "lifetime_ps": 110, "percent_of_heat": 2.2}, {"branch": 1, "at": "q = (1/11, 0, 1/5)", "equivalent_wavevectors": 8, "frequency_cm-1": 11, "speed_km_per_s": 1.6, "lifetime_ps": 220, "percent_of_heat": 1.9}, {"branch": 2, "at": "q = (1/11, 1/11, 1/5)", "equivalent_wavevectors": 8, "frequency_cm-1": 19, "speed_km_per_s": 2.0, "lifetime_ps": 140, "percent_of_heat": 1.8}, {"branch": 3, "at": "q = (1/11, 1/11, 1/5)", "equivalent_wavevectors": 8, "frequency_cm-1": 34, "speed_km_per_s": 3.3, "lifetime_ps": 48, "percent_of_heat": 1.6}, {"branch": 1, "at": "q = (1/11, 0, 0)", "equivalent_wavevectors": 4, "frequency_cm-1": 8, "speed_km_per_s": 1.7, "lifetime_ps": 300, "percent_of_heat": 1.6}], "heat_capacity_weighted_anharmonic_linewidth_percent_of_frequency": 1.6, "cubic_forces_at_classical_thermal_displacements_percent_of_harmonic": 21, "four_phonon_percent_of_heat_carrying_phonons_scattering": 11, "tunnelling_percent_of_conductivity": 1}, "ground_state": {"method": "r²SCAN+rVV10", "program": "dft", "energy_above_hull_meV_per_atom": 7, "magnetic_order": "none"}, "notes_on_the_results": {"notes": ["The conductivity would be 13% higher without four-phonon scattering, and unchanged in the relaxation-time approximation.", "Our own correction for the longest sound waves, which phono3py's mesh samples poorly, gives 11% of the conductivity.", "By the fitted force constants, the lowest optical mode at Γ is 54 cm⁻¹, with 95% of its kinetic energy on Te; and the lowest mode of the waves that double the cell, at q = (1/2, 0, 1/2), is 33 cm⁻¹, with 92% of its kinetic energy on Te. Under 40 cm⁻¹ the fit can be off by tens of cm⁻¹, and can hide a weak instability. A mode can be low because its atoms are heavy, so these shares needn't show which atom is held most loosely.", "A separate calculation of its harmonic spectrum, by frozen waves, found no imaginary mode at its own wavevectors."]}, "run_times": {"this_property": ["Drawing of randomly displaced supercells: 1 s on 4 vCPUs (AMD EPYC).", "r²SCAN+rVV10 single point, 162 runs: from 4 s (32 atoms, 2×2×2 k-mesh) to 28 s (40 atoms, 12 k-points) on 16 vCPUs, summing to 30 min.", "r²SCAN+rVV10 single point, 20 runs (24 atoms, 9 k-points): 19 to 29 s each on 4 vCPUs (Intel Xeon), summing to 7.9 min.", "r²SCAN DFPT permittivity and Born charges with their ground state (8 atoms, 75 k-points, further k-points of its own for the field's response): 25 s on 16 vCPUs (Intel Xeon).", "phono3py and FourPhonon, phonon Boltzmann transport with three-phonon scattering and randomly sampled four-phonon processes, after a fit of force constants to given forces (8 atoms, 1,210 three-phonon q-points): 2.8 min on 16 vCPUs (AMD EPYC).", "Together these used 9.3 vCPU-hours."]}}